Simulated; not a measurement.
{"formula": "YMgRh4In2", "space_group": "P4/mmm", "property": "electric field gradients and quadrupole couplings", "method": {"name": "r²SCAN", "program": "dft", "known_error": "In our tests on 74 crystals, 83 quadrupole couplings of various elements lay typically 10% from the measured ones, and within 25% four times in five, though small ones can be far off."}, "notes": ["The gradients are for atoms at rest. Vzz is the tensor's principal value of largest size. A coupling is the size of eQVzz/h, for the isotope's tabulated quadrupole moment Q (Stone, IAEA, INDC(NDS)-0833, 2021). A site's number counts its element's sites in the structure's order.", "Spin–orbit coupling is left out, which can move the gradients at and beside In. In our tests it moved some heavy elements' by next to nothing, and Bi's in Bi₂Se₃ by over half."], "caution": "Some of these results are doubtful; see the notes after them.", "values": {"sites": {"Y": {"Vzz_1e21_V_per_m2": 0.52, "asymmetry": 0.0}, "Mg": {"Vzz_1e21_V_per_m2": 0.09, "asymmetry": 0.0, "isotope": "25Mg", "quadrupole_coupling_size_MHz": 0.441, "highest_NQR_line_MHz": 0.132}, "Rh": {"Vzz_1e21_V_per_m2": -1.78, "asymmetry": 0.21}, "In1": {"Vzz_1e21_V_per_m2": -1.46, "asymmetry": 0.0, "Vzz_axis": "along c", "isotope": "115In", "quadrupole_coupling_size_MHz": 27.3, "highest_NQR_line_MHz": 4.55}, "In2": {"Vzz_1e21_V_per_m2": 2.07, "asymmetry": 0.0, "Vzz_axis": "along c", "isotope": "115In", "quadrupole_coupling_size_MHz": 38.6, "highest_NQR_line_MHz": 6.43}}}, "structure": {"cell": {"a": 4.551, "c": 6.475}, "sites": [["Y", "1a", 0, 0, 0], ["Mg", "1d", 0.5, 0.5, 0.5], ["Rh", "4i", 0, 0.5, 0.2624], ["In", "1b", 0, 0, 0.5], ["In", "1c", 0.5, 0.5, 0]], "relaxed_in": "r²SCAN", "starting_structure": "a calculated one from the Open Quantum Materials Database"}, "ground_state": {"method": "r²SCAN", "program": "dft", "energy_above_hull_meV_per_atom": 0, "magnetic_order": "none"}, "notes_on_the_results": {"notes": ["By Löwdin's projections, In1's p orbital along the axis of Vzz holds 0.75 electrons, and the two across it 0.80 each on average; In2's p orbital along the axis of Vzz holds 0.81 electrons, and the two across it 0.76 each on average. These counts move charge from anions to cations, so they compare only between sites with like neighbours, and to about 0.03 electron. In our tests an imbalance of under 0.2 electron followed the gradient poorly.", "At Y, Mg and Rh, a coarser mesh of k-points may change the gradient by up to a quarter, or by 0.04 × 10²¹ V/m² where it is small."]}, "run_times": {"this_property": ["r²SCAN single point with electric field gradients (8 atoms, 2,916 k-points): 13 s on 16 vCPUs (AMD EPYC).", "r²SCAN single point with electric field gradients (8 atoms, 1,372 k-points): 25 s on 4 vCPUs (AMD EPYC).", "r²SCAN single point (8 atoms, 640 k-points): 18 s on 4 vCPUs (Intel Xeon).", "Together these used 6.3 vCPU-minutes."]}}